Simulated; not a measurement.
{"formula": "TiTaBi", "space_group": "P4/nmm", "property": "electric field gradients and quadrupole couplings", "method": {"name": "r²SCAN+rVV10", "program": "dft", "known_error": "In our tests on 74 crystals, 83 quadrupole couplings of various elements lay typically 10% from the measured ones, and within 25% four times in five, though small ones can be far off."}, "notes": ["The gradients are for atoms at rest. Vzz is the tensor's principal value of largest size. A coupling is the size of eQVzz/h, for the isotope's tabulated quadrupole moment Q (Stone, IAEA, INDC(NDS)-0833, 2021, and for Bi arXiv:2503.19488). The gradients are calculated with harder PAW data than usual, which can change the gradients at elements other than Bi by about a tenth.", "Spin–orbit coupling is left out, which can move the gradients at and beside Ta and Bi. In our tests it moved some heavy elements' by next to nothing, and Bi's in Bi₂Se₃ by over half."], "caution": "Some of these results are doubtful; see the notes after them.", "values": {"sites": {"Ti": {"Vzz_1e21_V_per_m2": 0.89, "asymmetry": 0.0, "isotope": "49Ti", "quadrupole_coupling_size_MHz": 5.31, "highest_NQR_line_MHz": 1.14}, "Ta": {"Vzz_1e21_V_per_m2": 15.7, "asymmetry": 0.0, "isotope": "181Ta", "quadrupole_coupling_size_MHz": 1203, "highest_NQR_line_MHz": 258}, "Bi": {"Vzz_1e21_V_per_m2": -29.9, "asymmetry": 0.0, "Vzz_axis": "along c (towards a neighbouring Ta)", "isotope": "209Bi", "quadrupole_coupling_size_MHz": 305, "highest_NQR_line_MHz": 50.8}}}, "structure": {"origin_choice": 2, "cell": {"a": 3.394, "c": 11.442}, "sites": [["Ti", "2c", 0.25, 0.25, 0.1976], ["Ta", "2c", 0.25, 0.25, 0.9326], ["Bi", "2c", 0.25, 0.25, 0.6453]], "relaxed_in": "r²SCAN+rVV10", "starting_structure": "a calculated one from the Alexandria database"}, "ground_state": {"method": "r²SCAN+rVV10", "program": "dft", "energy_above_hull_meV_per_atom": 51, "magnetic_order": "none"}, "notes_on_the_results": {"notes": ["By Löwdin's projections, Bi's p orbital along the axis of Vzz holds 1.26 electrons, and the two across it 1.09 each on average. These counts move charge from anions to cations, so they compare only between sites with like neighbours, and to about 0.03 electron. In our tests an imbalance of under 0.2 electron followed the gradient poorly.", "At Ti and Ta, a coarser mesh of k-points may change the gradient by up to a quarter, or by 0.04 × 10²¹ V/m² where it is small.", "The remaining notes are on the crystal's structure and ground state.", "The crystal's relaxation moved far from the starting structure.", "The crystal's relaxation began in space group P2_1/m with 6 atoms in the primitive cell, and ended within 0.03 Å of the higher symmetry of space group P4/nmm."]}, "run_times": {"this_property": ["r²SCAN+rVV10 single point with electric field gradients, 2 runs (6 atoms, 800 eV cutoff): 37 s (1,352 k-points) and 63 s (2,890 k-points) on 16 vCPUs (AMD EPYC).", "r²SCAN+rVV10 single point (6 atoms, 600 k-points): 11 s on 16 vCPUs (AMD EPYC).", "Together these used 30 vCPU-minutes."]}}